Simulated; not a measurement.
{"step": "cyclo[CH2CH2CH2CHCH2CH2CHCH]* → cod* + H*", "abbreviations": {"cod": "1,5-cyclooctadiene, C8H12"}, "face": "Pt(111)", "about": "Part of a network of reactions for the thermal atomic layer deposition of Pt on itself. The slab was cut from the crystal at rev-vdW-DF2's lattice (a = 3.954 Å), and is 6.8 Å thick, with its lowest 50% of atoms held. In rev-vdW-DF2's tests of this slab with Cl, CO and an adatom, a finer k-mesh than the energies' moved an energy of adsorption by up to 0.02 eV (1.5%), a wider cell (where the site was the same) by 0.03 eV (1.7%), and more held layers by 0.04 eV (2.7%), where the percentages are of those energies' mean size.", "method": "Plane-wave PAW DFT in our DFT code. rev-vdW-DF2 made the structures and vibrations, from starts that learned potentials proposed, and r²SCAN+rVV10, optB88-vdW and RPBE are single points on those structures. optB88-vdW is close kin to rev-vdW-DF2, so their agreement shows little, and RPBE has no dispersion, so it binds large fragments too weakly. A star marks what is adsorbed. Each fragment is alone in its cell on a clean face, where a film that grows is crowded and rough. Energies are electronic, with no zero-point energy unless they say so. The slab is Pt76, with its lowest 38 atoms held, in a cell of 1.29 nm² by 25 Å, with a dipole correction. Its k-mesh is 2×2 shifted for structures and 3×3 shifted for energies, which are extrapolated from a Gaussian smearing of 0.2 eV. Each energy had a search for lower electronic states. rev-vdW-DF2's also tested for a magnet, and the other methods have spin only where it found one. Wavenumbers are with the slab held still, so by the reduced mass the stretch of a bond to one of its atoms is too low, by up to about half where that atom is much the lighter. Reactants and products are each at their lowest found, and apart, from runs that aren't among those timed here. Atoms count as bonded within 1.22 times the sum of their covalent radii plus 0.1 Å, and hollows of different stacking aren't told apart.", "search": "The learned potential PET-MAD began 18 scans and 40 guesses with the bonds half made, and refined the lowest, which it also tried at 24 other places. Another learned potential climbed from 32 copies of the lowest tops. DFT tried 3 of the lowest paths, and a lower one may exist. Moves between sites and conformers are taken to be faster than the step. One calculator jumped between all these structures, which is the likely cause of any warning on its trajectory's energy.", "known_errors": ["Against 15 barriers of small molecules on Ru, Rh, Ir and NiAl, derived from measurements (three are those of functionals that match molecular beams, one of them RPBE), the mean absolute error was 0.41 eV (46% of the mean size) in rev-vdW-DF2, 0.50 (55%) in r²SCAN+rVV10, 0.35 (39%) in optB88-vdW and 0.16 (18%) in RPBE. On average rev-vdW-DF2 put the 7 from the gas 0.56 eV (77%) too low, the 5 splittings on the surface 0.29 eV (31%) too low and the 3 recombinations 0.28 eV (22%) too high. In rev-vdW-DF2, 29 differences between them of over 0.2 eV (0.87 on average) were 58% off, and 86% had the right sign. So rev-vdW-DF2 missed our pass mark (0.2 eV and 25%, with differences under 50% off and 85% right in sign). RPBE met it. Trends between faces are barely tested. No measured case had a halogen, a precursor or a large ligand, or was on Mo or a silicide.", "A random 162 steps were searched again on PET-MAD alone, about three times as hard and from another seed. In rev-vdW-DF2 its top was over 0.1 eV lower (about 14% of a typical barrier) in 24, and that much higher in 11. Only 10 of the lower ones were converged saddles that lead to the products, and those were at most 0.5 eV lower.", "As a test of the program alone, VASP made r²SCAN+rVV10 single points on the same structures for 1099 steps of smaller fragments without spin. Its barriers differed from our DFT code's by a mean 0.004 eV (0.6% of their mean size), and by at most 0.03."], "outcome": "The top is a saddle that was converged on DFT's forces, with a negative curvature along its mode. DFT relaxations from its two sides gave the structures before and after it. Those could stop at 0.05 eV/Å, so either may be a shelf and no true minimum.", "top_above_the_reactants_eV": {"rev-vdW-DF2": 0.87, "r²SCAN+rVV10": 0.88, "optB88-vdW": 0.91, "RPBE": 0.93, "range": "0.06 eV, 7% of their mean size (0.04 eV without RPBE)"}, "reaction_energy_eV": {"rev-vdW-DF2": -0.01, "r²SCAN+rVV10": -0.11, "optB88-vdW": 0.1, "RPBE": 0.13, "range": "0.24 eV, of values near zero (0.21 eV without RPBE)", "signs": "differ"}, "rates": {"about": "By transition-state theory, at kT/h over the highest in free energy of the top and the two sides, with no tunnelling, diffusion or count of equivalent paths. Where two fragments meet, a constant is per site, and is to be multiplied by both coverages. The adsorbate's atoms vibrate harmonically on a rigid slab, with imaginary modes and those under 50 cm⁻¹ raised to that, which understates the entropy of what is loosely bound.", "°C": [200, 300, 400], "forward": {"rev-vdW-DF2_zero_point_change_to_the_top_eV": -0.15, "rev-vdW-DF2_prefactor_over_the_top_at_300_°C_per_s": "2.1e+13", "log10_rate_constant_per_s": {"rev-vdW-DF2": [5.6, 7.0, 8.1], "r²SCAN+rVV10": [5.4, 6.9, 7.9], "optB88-vdW": [5.2, 6.7, 7.8], "RPBE": [4.9, 6.5, 7.6], "range": [0.7, 0.5, 0.5], "range_without_RPBE": [0.4, 0.3, 0.3]}}, "backward": {"rev-vdW-DF2_zero_point_change_to_the_top_eV": -0.01, "rev-vdW-DF2_prefactor_over_the_top_at_300_°C_per_s": "1.8e+13", "log10_rate_constant_per_s": {"rev-vdW-DF2": [3.9, 5.6, 6.8], "r²SCAN+rVV10": [2.7, 4.6, 5.9], "optB88-vdW": [4.6, 6.2, 7.3], "RPBE": [4.7, 6.2, 7.3], "range": [2.0, 1.6, 1.4], "range_without_RPBE": [1.9, 1.6, 1.4]}}}, "in_rev-vdW-DF2": {"apart": {"cyclo[CH2CH2CH2CHCH2CH2CHCH]*": "C to 1 Pt (×3)", "cod*": "C to 1 Pt (×4)", "H*": "H to 3 Pt"}, "along_the_path": {"before": {"eV_against_the_top_on_the_structures_mesh": -0.67, "parting_C11–H12_Å": 1.11, "bonded": "C to 1 Pt (×3)"}, "top": {"eV_against_the_top_on_the_structures_mesh": 0.0, "parting_C11–H12_Å": 1.71, "bonded": "C to 1 Pt (×3); H to 1 Pt"}, "after": {"eV_against_the_top_on_the_structures_mesh": -0.58, "parting_C11–H12_Å": 2.87, "bonded": "C to 1 Pt (×4); H to 1 Pt"}}, "at_the_top": {"bonds_to_the_slab_Å": {"C1–Pt(s)": [2.13], "C3–Pt(s)": [2.12], "H12–Pt(s)": [1.61], "C14–Pt(s)": [2.2]}, "own_bonds_Å": {"C1–C3": 1.51, "C3–C5": 1.53, "C5–C8": 1.54, "C8–C11": 1.5, "C11–C14": 1.43, "C14–C16": 1.52, "C1–C19": 1.52, "C16–C19": 1.53}, "bader_charge_e": 0.28, "bader_charges_e": {"C1": -0.04, "C3": -0.05, "C5": 0.04, "C8": 0.05, "C11": -0.04, "C14": -0.05, "C16": 0.04, "C19": 0.05}, "work_function_eV": {"clean": 5.95, "with_it": 4.55}, "d_band_centre_of_the_bonded_atoms_when_clean_eV": -2.18, "largest_move_of_a_slab_atom_Å": 0.21, "wavenumbers_cm-1": "573i 83 96 114 173 188 226 234 275 292 324 397 409 475 536 594 637 657 734 742 806 826 830 845 927 950 966 977 1008 1021 1051 1115 1143 1175 1180 1193 1216 1234 1257 1287 1307 1317 1333 1345 1355 1375 1397 1406 1415 1437 1777 2793 2867 2874 2886 2887 2893 2899 2923 2939 2958 2979 3035", "structure_Å": "C1 0.00 0.00 2.22; H2 -0.25 1.06 2.37; C3 -1.29 -0.78 2.18; H4 -2.12 -0.05 2.18; C5 -1.68 -1.85 3.20; H6 -2.06 -1.30 4.09; H7 -2.56 -2.38 2.80; C8 -0.69 -2.91 3.73; H9 -1.29 -3.70 4.19; H10 -0.09 -2.46 4.55; C11 0.29 -3.54 2.79; H12 -0.89 -3.98 1.63; H13 0.37 -4.63 2.83; C14 1.46 -2.87 2.32; H15 2.29 -3.58 2.19; C16 1.99 -1.59 2.95; H17 2.84 -1.26 2.32; H18 2.45 -1.89 3.92; C19 1.09 -0.38 3.21; H20 0.59 -0.48 4.19; H21 1.76 0.49 3.31; Pt(s) 0.67 0.17 0.20; Pt(s) -1.54 -1.45 0.18; Pt(s) -1.23 -4.27 0.09; Pt(s) 1.06 -2.63 0.18"}}, "run_times": ["a search for a fragment's poses with the learned potential PET-MAD (97 atoms): 706 s on 16 vCPUs (Intel Xeon).", "a search for a step's saddles with the learned potential PET-MAD (97 atoms): 1,638 s on 16 vCPUs (Intel Xeon).", "rev-vdW-DF2 search for a saddle and its ends in our DFT code, with the learned potential PET-MAD choosing the steps, 2 runs (97 atoms): 617 to 1,444 s each on 16 vCPUs (AMD EPYC, Intel Xeon).", "rev-vdW-DF2 relaxation of a slab in our DFT code (76 atoms): 85 s on 16 vCPUs (Intel Xeon).", "rev-vdW-DF2 single point on a slab in our DFT code, with a search for lower electronic states, 3 runs (76 to 97 atoms): 26 to 753 s each on 16 vCPUs (AMD EPYC, Intel Xeon).", "r²SCAN+rVV10 single point on a slab in our DFT code, with a search for lower electronic states, 2 runs (76 to 97 atoms): 201 to 905 s each on 16 vCPUs (AMD EPYC, Intel Xeon).", "optB88-vdW single point on a slab in our DFT code, with a search for lower electronic states, 2 runs (76 to 97 atoms): 79 to 106 s each on 16 vCPUs (AMD EPYC).", "RPBE single point on a slab in our DFT code, with a search for lower electronic states, 2 runs (76 to 97 atoms): 55 to 88 s each on 16 vCPUs (Intel Xeon).", "searches for saddles and their ends with a learned potential, and not DFT (97 atoms): 16 s on one shared H100.", "rev-vdW-DF2 force constants of an adsorbate by finite differences in our DFT code, 4 runs (97 atoms): 1,565 to 1,879 s each on 16 vCPUs (Intel Xeon)."]}